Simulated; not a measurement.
{"formula": "Mn2Al", "space_group": "Cmcm", "property": "plasma frequency and Fermi velocity", "method": {"name": "r²SCAN", "program": "The DFT code and BoltzTraP2 26.3.1", "known_error": "In our tests on 28 metals, its plasma frequencies missed the measured ones by 13% in the median and were mostly too high, most of all in the magnets Fe and FeSn, at 1.7 and 2.6 times the measured."}, "notes": ["BoltzTraP2 interpolated the bands from 1017 irreducible k-points. The sums over the Fermi surface are at 300 K, without spin–orbit coupling. The plasma frequency is Drude's, unscreened. All electrons are taken to have one mean free path λ, which isn't calculated. Correlations that make electrons heavier are left out.", "These are the figures of the magnetic order that is given, and can change much with that order.", "The remaining notes are on the crystal's structure and ground state.", "r²SCAN can give a metal moments that are too large, or that the real one lacks, and can choose the wrong order.", "r²SCAN's large moments on Mn made several metals' volumes over 5% too large in our tests."], "caution": "The crystal's structure or ground state is in some doubt; see the notes after the results.", "structure": {"cell": {"a": 3.835, "b": 11.358, "c": 3.905}, "sites": [["Mn", "4c", 0, 0.0844, 0.25], ["Mn", "4c", 0, 0.7507, 0.25], ["Al", "4c", 0, 0.4176, 0.25]], "relaxed_in": "r²SCAN", "starting_structure": "a calculated one from the Alexandria database"}, "values": {"plasma_frequency_eV": 4.42, "rms_fermi_velocity_1e5_m_per_s": 3.94, "resistivity_times_mean_free_path_1e-16_ohm_m2": 11.5, "lowest_plasma_frequency_eV": 3.6, "highest_plasma_frequency_eV": 4.78, "resistivity_times_mean_free_path_along_best_axis_1e-16_ohm_m2": 10.6, "resistivity_times_mean_free_path_along_worst_axis_1e-16_ohm_m2": 13.6, "spin_polarisation_of_current_percent": -38}, "ground_state": {"method": "r²SCAN", "program": "dft", "energy_above_hull_meV_per_atom": 29, "magnetic_order": "ferrimagnetic"}, "notes_on_the_results": {"notes": ["The plasma frequency is 4.78 eV along a, 4.77 along c and 3.60 along b, with a root mean square of 4.42.", "The resistivity times λ is 10.6 × 10⁻¹⁶ Ω m² along c, 10.8 along a and 13.6 along b, with a harmonic mean of 11.5.", "The mean plasma frequency is 2.46 eV for the majority spin and 3.67 eV for the minority spin, which add in squares. In these sums the two spins have 0.44 and 0.24 states per eV and atom, with root-mean-square velocities of 2.72 and 5.52 × 10⁵ m/s. With one relaxation time, the current's spin polarisation is 38%, in favour of the minority spin.", "The remaining notes are on the crystal's structure and ground state.", "The crystal's relaxation moved far from the starting structure."]}, "run_times": {"this_property": ["r²SCAN single point with band energies, 6 runs (6 atoms, 972 k-points, spin-polarised): from 10 s to 15 s (both of those: bands at 320 k-points) on 16 vCPUs (AMD EPYC), summing to 78 s.", "BoltzTraP2, band interpolation and Boltzmann transport, 3 runs (6 atoms, 12 bands): from 8 s (375 irreducible k-points) to 20 s (1,017 irreducible k-points) on 4 vCPUs (AMD EPYC), summing to 38 s.", "Together these used 23 vCPU-minutes."]}}